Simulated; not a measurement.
{"series": "Ions by the loss of L from Ru(CO)L (L neutral), in the gas", "what_changes": "the ligand L", "about": "These values are gathered from the members' own records, and the series may have further members that aren't given here. A pair of members is compared in the methods that have both. The methods disagree on it if two put it in opposite orders, each by more than any stated margin, and it's otherwise too close to tell if one is within that margin. Signs are counted likewise. A percentage is null where the mean size is within the margin. Agreement between methods doesn't show that they're right.", "quantities": [{"quantity": "the threshold at 0 K of dissociative ionisation, in eV", "methods_and_checks": ["A threshold is the least energy that an electron has to bring for the parts at rest, with no barrier or resonance calculated, and a negative one means that the step gives out energy. Single points in PySCF, in a triple-zeta basis with diffuse functions (quadruple zeta for CCSD(T)), on ωB97X-D3(BJ) structures, with a shared spin–orbit shift and, unless the value is vertical, zero-point energy. A member may never have been made. Each ion has the lowest form that any start reached. Other isomers weren't searched for, and may lie lower. The check that follows covers only the members that are marked as within it. On 16 measured thresholds of dissociative ionisation (of halomethanes, three hydrides and three carbonyls), ωB97M-V is off by a mean of 0.25 eV (2.1%), which passes the limit of 3% that was set beforehand, as do its trends."], "members": [{"member": "e⁻ + Ru(cod)(CO) → Ru(CO)⁺ + cod + 2 e⁻ (L = cod, 1,5-cyclooctadiene)", "note": "ωB97M-V lies 0.43 eV outside the other functionals' range for this value, so the main value is unsure. In smaller compounds of transition metals where it did so, CCSD(T) usually lay towards the others.", "ωB97M-V": 9.88, "PBE0-D3(BJ)": 10.31, "r²SCAN-D4": 10.72, "B2GP-PLYP-D3(BJ)": 10.86}, {"member": "e⁻ + Ru(chd)(CO) → Ru(CO)⁺ + chd + 2 e⁻ (L = chd, 1,3-cyclohexadiene)", "note": "ωB97M-V lies 0.32 eV outside the other functionals' range for this value, so the main value is unsure. In smaller compounds of transition metals where it did so, CCSD(T) usually lay towards the others.", "ωB97M-V": 9.87, "PBE0-D3(BJ)": 10.18, "r²SCAN-D4": 10.51, "B2GP-PLYP-D3(BJ)": 10.65}, {"member": "e⁻ + Ru(C4H6)(CO) → Ru(CO)⁺ + 1,3-C4H6 + 2 e⁻ (L = C4H6, butadiene)", "note": "ωB97M-V is 0.43 eV from CCSD(T) for this value, so the main value is unsure. CCSD(T) is unsure, since its triples move it by 0.93 eV for this value.", "ωB97M-V": 9.87, "PBE0-D3(BJ)": 10.17, "r²SCAN-D4": 10.48, "B2GP-PLYP-D3(BJ)": 10.52, "CCSD(T)": 10.3}, {"member": "e⁻ + Ru(dmbd)(CO) → Ru(CO)⁺ + dmbd + 2 e⁻ (L = dmbd, 2,3-dimethylbutadiene)", "note": "ωB97M-V lies 0.34 eV outside the other functionals' range for this value, so the main value is unsure. In smaller compounds of transition metals where it did so, CCSD(T) usually lay towards the others.", "ωB97M-V": 9.92, "PBE0-D3(BJ)": 10.25, "r²SCAN-D4": 10.55, "B2GP-PLYP-D3(BJ)": 10.65}, {"member": "e⁻ + Ru(C2H4)(CO) → Ru(CO)⁺ + C2H4 + 2 e⁻ (L = C2H4, ethylene)", "note": "ωB97M-V is 0.47 eV from CCSD(T) for this value, so the main value is unsure. CCSD(T) is unsure, since its triples move it by 0.83 eV for this value. Its own record has more doubts.", "ωB97M-V": 8.7, "PBE0-D3(BJ)": 9.07, "r²SCAN-D4": 9.41, "B2GP-PLYP-D3(BJ)": 9.4, "CCSD(T)": 9.17}, {"member": "e⁻ + Ru(CO)2 → Ru(CO)⁺ + CO + 2 e⁻ (L = CO, carbonyl)", "note": "ωB97M-V is 0.51 eV from CCSD(T) for this value, so the main value is unsure. CCSD(T) is unsure, since its triples move it by 0.88 eV for this value.", "ωB97M-V": 8.92, "PBE0-D3(BJ)": 9.44, "r²SCAN-D4": 9.86, "B2GP-PLYP-D3(BJ)": 9.77, "CCSD(T)": 9.43}, {"member": "e⁻ + Ru(CO)(N2) → Ru(CO)⁺ + N2 + 2 e⁻ (L = N2, dinitrogen)", "ωB97M-V": 8.16, "PBE0-D3(BJ)": 8.55, "r²SCAN-D4": 8.88, "B2GP-PLYP-D3(BJ)": 8.6, "CCSD(T)": 8.33}, {"member": "e⁻ + Ru(CO)(CNMe) → Ru(CO)⁺ + CNMe + 2 e⁻ (L = CNMe, methyl isocyanide)", "note": "The methods disagree on the spin of Ru(CO)(CNMe): the triplet is lower in ωB97M-V, by up to 0.08 eV. The relaxed Ru(CO)(CNMe) is taken as the singlet in every method. ωB97M-V is 0.61 eV from CCSD(T) for this value, so the main value is unsure. Its own record has more doubts.", "ωB97M-V": 8.9, "PBE0-D3(BJ)": 9.43, "r²SCAN-D4": 9.86, "B2GP-PLYP-D3(BJ)": 9.85, "CCSD(T)": 9.51}, {"member": "e⁻ + Ru(CO)(PF3) → Ru(CO)⁺ + PF3 + 2 e⁻ (L = PF3, trifluorophosphine)", "note": "ωB97M-V is 0.52 eV from CCSD(T) for this value, so the main value is unsure. CCSD(T) is unsure, since its triples move it by 0.81 eV for this value. Its own record has more doubts.", "ωB97M-V": 8.9, "PBE0-D3(BJ)": 9.26, "r²SCAN-D4": 9.63, "B2GP-PLYP-D3(BJ)": 9.69, "CCSD(T)": 9.42}, {"member": "e⁻ + Ru(CO)(PH3) → Ru(CO)⁺ + PH3 + 2 e⁻ (L = PH3, phosphine)", "note": "The methods disagree on the spin of Ru(CO)(PH3): the singlet is lower in r²SCAN-D4 and B2GP-PLYP-D3(BJ), by up to 0.29 eV. The relaxed Ru(CO)(PH3) is taken as the triplet in every method.", "ωB97M-V": 8.62, "PBE0-D3(BJ)": 8.94, "r²SCAN-D4": 9.16, "B2GP-PLYP-D3(BJ)": 9.06, "CCSD(T)": 8.81}, {"member": "e⁻ + Ru(CO)(PMe3) → Ru(CO)⁺ + PMe3 + 2 e⁻ (L = PMe3, trimethylphosphine)", "note": "ωB97M-V is 0.63 eV from CCSD(T) for this value, so the main value is unsure. CCSD(T) is unsure, since its triples move it by 0.92 eV for this value. Its own record has more doubts.", "ωB97M-V": 8.96, "PBE0-D3(BJ)": 9.38, "r²SCAN-D4": 9.73, "B2GP-PLYP-D3(BJ)": 9.95, "CCSD(T)": 9.6}, {"member": "e⁻ + Ru(CO)(NH3) → Ru(CO)⁺ + NH3 + 2 e⁻ (L = NH3, ammine)", "ωB97M-V": 8.56, "PBE0-D3(BJ)": 8.81, "r²SCAN-D4": 9.04, "B2GP-PLYP-D3(BJ)": 8.97, "CCSD(T)": 8.8}, {"member": "e⁻ + Ru(CO)(tBu-dad) → Ru(CO)⁺ + tBu-dad + 2 e⁻ (L = tBu-dad, 1,4-di-tert-butyl-1,4-diazabutadiene)", "note": "ωB97M-V lies 0.50 eV outside the other functionals' range for this value, so the main value is unsure. In smaller compounds of transition metals where it did so, CCSD(T) usually lay towards the others. The triplet of Ru(CO)(tBu-dad) lies too close to its singlet to be sure of its spin.", "ωB97M-V": 9.84, "PBE0-D3(BJ)": 10.34, "r²SCAN-D4": 10.85, "B2GP-PLYP-D3(BJ)": 10.88}], "agreement": {"margin": 0.05, "all methods": {"on_each_member's_sign": {"agree": 13, "disagree": 0}, "on_each_pair's_order": {"agree": 62, "disagree": 3, "too_close_to_tell": 13}}, "PBE0-D3(BJ) against ωB97M-V": {"on_each_member's_sign": {"agree": 13, "disagree": 0}, "on_each_pair's_order": {"agree": 63, "disagree": 1, "too_close_to_tell": 14}, "mean_difference": 0.387, "mean_absolute_difference_as_percent_of_the_mean_size": 4.2, "mean_absolute_difference_in_changes_between_members_as_percent_of_their_mean_size": 14.8}, "r²SCAN-D4 against ωB97M-V": {"on_each_member's_sign": {"agree": 13, "disagree": 0}, "on_each_pair's_order": {"agree": 63, "disagree": 2, "too_close_to_tell": 13}, "mean_difference": 0.737, "mean_absolute_difference_as_percent_of_the_mean_size": 8.0, "mean_absolute_difference_in_changes_between_members_as_percent_of_their_mean_size": 27.2}, "B2GP-PLYP-D3(BJ) against ωB97M-V": {"on_each_member's_sign": {"agree": 13, "disagree": 0}, "on_each_pair's_order": {"agree": 64, "disagree": 1, "too_close_to_tell": 13}, "mean_difference": 0.75, "mean_absolute_difference_as_percent_of_the_mean_size": 8.2, "mean_absolute_difference_in_changes_between_members_as_percent_of_their_mean_size": 36.0}, "CCSD(T) against ωB97M-V": {"on_each_member's_sign": {"agree": 9, "disagree": 0}, "on_each_pair's_order": {"agree": 31, "disagree": 0, "too_close_to_tell": 5}, "mean_difference": 0.42, "mean_absolute_difference_as_percent_of_the_mean_size": 4.7, "mean_absolute_difference_in_changes_between_members_as_percent_of_their_mean_size": 42.8}}}, {"quantity": "the threshold at 0 K of dissociative attachment, with the electron on what remains, in eV", "methods_and_checks": ["A threshold is the least energy that an electron has to bring for the parts at rest, with no barrier or resonance calculated, and a negative one means that the step gives out energy. Single points in PySCF, in a triple-zeta basis with diffuse functions (quadruple zeta for CCSD(T)), on ωB97X-D3(BJ) structures, with a shared spin–orbit shift and, unless the value is vertical, zero-point energy. A member may never have been made. Each ion has the lowest form that any start reached. Other isomers weren't searched for, and may lie lower. Thresholds of attachment aren't checked against measurements."], "members": [{"member": "e⁻ + Ru(cod)(CO) → Ru(CO)⁻ + cod (L = cod, 1,5-cyclooctadiene)", "note": "In the reference determinant of B2GP-PLYP-D3(BJ), Ru(CO)⁻ is a mixture of spins (⟨S²⟩ is 1.43, against 0.75 for a pure doublet), which makes B2GP-PLYP-D3(BJ) less sure.", "ωB97M-V": 1.57, "PBE0-D3(BJ)": 1.69, "r²SCAN-D4": 1.72, "B2GP-PLYP-D3(BJ)": 2.11}, {"member": "e⁻ + Ru(chd)(CO) → Ru(CO)⁻ + chd (L = chd, 1,3-cyclohexadiene)", "note": "In the reference determinant of B2GP-PLYP-D3(BJ), Ru(CO)⁻ is a mixture of spins (⟨S²⟩ is 1.43, against 0.75 for a pure doublet), which makes B2GP-PLYP-D3(BJ) less sure.", "ωB97M-V": 1.55, "PBE0-D3(BJ)": 1.56, "r²SCAN-D4": 1.52, "B2GP-PLYP-D3(BJ)": 1.9}, {"member": "e⁻ + Ru(C4H6)(CO) → Ru(CO)⁻ + 1,3-C4H6 (L = C4H6, butadiene)", "note": "In the reference determinant of CCSD(T), Ru(CO)⁻ is a mixture of spins (⟨S²⟩ is 1.14, against 0.75 for a pure doublet), which makes CCSD(T) and B2GP-PLYP-D3(BJ) less sure.", "ωB97M-V": 1.55, "PBE0-D3(BJ)": 1.55, "r²SCAN-D4": 1.48, "B2GP-PLYP-D3(BJ)": 1.76, "CCSD(T)": 1.44}, {"member": "e⁻ + Ru(dmbd)(CO) → Ru(CO)⁻ + dmbd (L = dmbd, 2,3-dimethylbutadiene)", "note": "In the reference determinant of B2GP-PLYP-D3(BJ), Ru(CO)⁻ is a mixture of spins (⟨S²⟩ is 1.43, against 0.75 for a pure doublet), which makes B2GP-PLYP-D3(BJ) less sure.", "ωB97M-V": 1.61, "PBE0-D3(BJ)": 1.63, "r²SCAN-D4": 1.55, "B2GP-PLYP-D3(BJ)": 1.9}, {"member": "e⁻ + Ru(C2H4)(CO) → Ru(CO)⁻ + C2H4 (L = C2H4, ethylene)", "note": "The triplet of Ru(C2H4)(CO) lies too close to its singlet to be sure of its spin. In the reference determinant of CCSD(T), Ru(CO)⁻ is a mixture of spins (⟨S²⟩ is 1.14, against 0.75 for a pure doublet), which makes CCSD(T) and B2GP-PLYP-D3(BJ) less sure.", "ωB97M-V": 0.39, "PBE0-D3(BJ)": 0.45, "r²SCAN-D4": 0.41, "B2GP-PLYP-D3(BJ)": 0.65, "CCSD(T)": 0.31}, {"member": "e⁻ + Ru(CO)2 → Ru(CO)⁻ + CO (L = CO, carbonyl)", "note": "In the reference determinant of CCSD(T), Ru(CO)⁻ is a mixture of spins (⟨S²⟩ is 1.14, against 0.75 for a pure doublet), which makes CCSD(T) and B2GP-PLYP-D3(BJ) less sure.", "ωB97M-V": 0.61, "PBE0-D3(BJ)": 0.82, "r²SCAN-D4": 0.86, "B2GP-PLYP-D3(BJ)": 1.01, "CCSD(T)": 0.57}, {"member": "e⁻ + Ru(CO)(N2) → Ru(CO)⁻ + N2 (L = N2, dinitrogen)", "note": "ωB97M-V is 0.37 eV from CCSD(T) for this value, so the main value is unsure. In the reference determinant of CCSD(T), Ru(CO)⁻ is a mixture of spins (⟨S²⟩ is 1.14, against 0.75 for a pure doublet), which makes CCSD(T) and B2GP-PLYP-D3(BJ) less sure.", "ωB97M-V": -0.15, "PBE0-D3(BJ)": -0.07, "r²SCAN-D4": -0.11, "B2GP-PLYP-D3(BJ)": -0.16, "CCSD(T)": -0.53}, {"member": "e⁻ + Ru(CO)(CNMe) → Ru(CO)⁻ + CNMe (L = CNMe, methyl isocyanide)", "note": "The methods disagree on the spin of Ru(CO)(CNMe): the triplet is lower in ωB97M-V, by up to 0.08 eV. The relaxed Ru(CO)(CNMe) is taken as the singlet in every method. In the reference determinant of CCSD(T), Ru(CO)⁻ is a mixture of spins (⟨S²⟩ is 1.14, against 0.75 for a pure doublet), which makes CCSD(T) and B2GP-PLYP-D3(BJ) less sure.", "ωB97M-V": 0.59, "PBE0-D3(BJ)": 0.82, "r²SCAN-D4": 0.86, "B2GP-PLYP-D3(BJ)": 1.09, "CCSD(T)": 0.65}, {"member": "e⁻ + Ru(CO)(PF3) → Ru(CO)⁻ + PF3 (L = PF3, trifluorophosphine)", "note": "The triplet of Ru(CO)(PF3) lies too close to its singlet to be sure of its spin. In the reference determinant of CCSD(T), Ru(CO)⁻ is a mixture of spins (⟨S²⟩ is 1.14, against 0.75 for a pure doublet), which makes CCSD(T) and B2GP-PLYP-D3(BJ) less sure.", "ωB97M-V": 0.59, "PBE0-D3(BJ)": 0.64, "r²SCAN-D4": 0.64, "B2GP-PLYP-D3(BJ)": 0.93, "CCSD(T)": 0.56}, {"member": "e⁻ + Ru(CO)(PH3) → Ru(CO)⁻ + PH3 (L = PH3, phosphine)", "note": "The methods disagree on the spin of Ru(CO)(PH3): the singlet is lower in r²SCAN-D4 and B2GP-PLYP-D3(BJ), by up to 0.29 eV. The relaxed Ru(CO)(PH3) is taken as the triplet in every method. ωB97M-V is 0.36 eV from CCSD(T) for this value, so the main value is unsure. Its own record has more doubts.", "ωB97M-V": 0.31, "PBE0-D3(BJ)": 0.32, "r²SCAN-D4": 0.17, "B2GP-PLYP-D3(BJ)": 0.31, "CCSD(T)": -0.05}, {"member": "e⁻ + Ru(CO)(PMe3) → Ru(CO)⁻ + PMe3 (L = PMe3, trimethylphosphine)", "note": "The triplet of Ru(CO)(PMe3) lies too close to its singlet to be sure of its spin. In the reference determinant of CCSD(T), Ru(CO)⁻ is a mixture of spins (⟨S²⟩ is 1.14, against 0.75 for a pure doublet), which makes CCSD(T) and B2GP-PLYP-D3(BJ) less sure.", "ωB97M-V": 0.65, "PBE0-D3(BJ)": 0.76, "r²SCAN-D4": 0.74, "B2GP-PLYP-D3(BJ)": 1.19, "CCSD(T)": 0.73}, {"member": "e⁻ + Ru(CO)(NH3) → Ru(CO)⁻ + NH3 (L = NH3, ammine)", "note": "In the reference determinant of CCSD(T), Ru(CO)⁻ is a mixture of spins (⟨S²⟩ is 1.14, against 0.75 for a pure doublet), which makes CCSD(T) and B2GP-PLYP-D3(BJ) less sure.", "ωB97M-V": 0.25, "PBE0-D3(BJ)": 0.19, "r²SCAN-D4": 0.05, "B2GP-PLYP-D3(BJ)": 0.21, "CCSD(T)": -0.06}, {"member": "e⁻ + Ru(CO)(tBu-dad) → Ru(CO)⁻ + tBu-dad (L = tBu-dad, 1,4-di-tert-butyl-1,4-diazabutadiene)", "note": "The triplet of Ru(CO)(tBu-dad) lies too close to its singlet to be sure of its spin. In the reference determinant of B2GP-PLYP-D3(BJ), Ru(CO)⁻ is a mixture of spins (⟨S²⟩ is 1.43, against 0.75 for a pure doublet), which makes B2GP-PLYP-D3(BJ) less sure.", "ωB97M-V": 1.53, "PBE0-D3(BJ)": 1.72, "r²SCAN-D4": 1.85, "B2GP-PLYP-D3(BJ)": 2.13}], "agreement": {"margin": 0.05, "all methods": {"on_each_member's_sign": {"agree": 11, "disagree": 1, "too_close_to_tell": 1}, "on_each_pair's_order": {"agree": 63, "disagree": 3, "too_close_to_tell": 12}}, "PBE0-D3(BJ) against ωB97M-V": {"on_each_member's_sign": {"agree": 13, "disagree": 0}, "on_each_pair's_order": {"agree": 65, "disagree": 2, "too_close_to_tell": 11}, "mean_difference": 0.0792, "mean_absolute_difference_as_percent_of_the_mean_size": 10.1, "mean_absolute_difference_in_changes_between_members_as_percent_of_their_mean_size": 14.7}, "r²SCAN-D4 against ωB97M-V": {"on_each_member's_sign": {"agree": 12, "disagree": 0, "too_close_to_tell": 1}, "on_each_pair's_order": {"agree": 64, "disagree": 2, "too_close_to_tell": 12}, "mean_difference": 0.0531, "mean_absolute_difference_as_percent_of_the_mean_size": 14.9, "mean_absolute_difference_in_changes_between_members_as_percent_of_their_mean_size": 26.7}, "B2GP-PLYP-D3(BJ) against ωB97M-V": {"on_each_member's_sign": {"agree": 13, "disagree": 0}, "on_each_pair's_order": {"agree": 65, "disagree": 1, "too_close_to_tell": 12}, "mean_difference": 0.306, "mean_absolute_difference_as_percent_of_the_mean_size": 35.9, "mean_absolute_difference_in_changes_between_members_as_percent_of_their_mean_size": 36.2}, "CCSD(T) against ωB97M-V": {"on_each_member's_sign": {"agree": 7, "disagree": 1, "too_close_to_tell": 1}, "on_each_pair's_order": {"agree": 31, "disagree": 0, "too_close_to_tell": 5}, "mean_difference": -0.13, "mean_absolute_difference_as_percent_of_the_mean_size": 28.5, "mean_absolute_difference_in_changes_between_members_as_percent_of_their_mean_size": 42.4}}}, {"quantity": "the threshold at 0 K of dissociative attachment, with the electron on what is lost, in eV", "methods_and_checks": ["A threshold is the least energy that an electron has to bring for the parts at rest, with no barrier or resonance calculated, and a negative one means that the step gives out energy. Single points in PySCF, in a triple-zeta basis with diffuse functions (quadruple zeta for CCSD(T)), on ωB97X-D3(BJ) structures, with a shared spin–orbit shift and, unless the value is vertical, zero-point energy. A member may never have been made. Each ion has the lowest form that any start reached. Other isomers weren't searched for, and may lie lower. Thresholds of attachment aren't checked against measurements."], "members": [{"member": "e⁻ + Ru(CO)(CNMe) → Ru(CO) + CNMe⁻ (as loosely held pieces) (L = CNMe, methyl isocyanide)", "note": "CNMe⁻ has 1 stretched or broken N–C bond (3.40 Å). Without the long bond, its pieces are CN (Hirshfeld charge -0.92) and CH3 (Hirshfeld charge -0.08). So this value isn't comparable with an intact ion's. The methods disagree on the spin of Ru(CO)(CNMe): the triplet is lower in ωB97M-V, by up to 0.08 eV. The relaxed Ru(CO)(CNMe) is taken as the singlet in every method. ωB97M-V is 0.40 eV from CCSD(T) for this value, so the main value is unsure.", "ωB97M-V": 1.74, "PBE0-D3(BJ)": 2.16, "r²SCAN-D4": 2.16, "B2GP-PLYP-D3(BJ)": 2.34, "CCSD(T)": 2.14}, {"member": "e⁻ + Ru(CO)(PF3) → Ru(CO) + PF3⁻ (L = PF3, trifluorophosphine)", "note": "ωB97M-V is 0.47 eV from CCSD(T) for this value, so the main value is unsure. The triplet of Ru(CO)(PF3) lies too close to its singlet to be sure of its spin.", "ωB97M-V": 1.87, "PBE0-D3(BJ)": 1.88, "r²SCAN-D4": 2.01, "B2GP-PLYP-D3(BJ)": 2.34, "CCSD(T)": 2.34}, {"member": "e⁻ + Ru(CO)(tBu-dad) → Ru(CO) + tBu-dad⁻ (L = tBu-dad, 1,4-di-tert-butyl-1,4-diazabutadiene)", "note": "The triplet of Ru(CO)(tBu-dad) lies too close to its singlet to be sure of its spin.", "ωB97M-V": 2.27, "PBE0-D3(BJ)": 2.47, "r²SCAN-D4": 2.63, "B2GP-PLYP-D3(BJ)": 3.1}], "agreement": {"margin": 0.05, "all methods": {"on_each_member's_sign": {"agree": 3, "disagree": 0}, "on_each_pair's_order": {"agree": 2, "disagree": 1}}, "PBE0-D3(BJ) against ωB97M-V": {"on_each_member's_sign": {"agree": 3, "disagree": 0}, "on_each_pair's_order": {"agree": 2, "disagree": 1}, "mean_difference": 0.21, "mean_absolute_difference_as_percent_of_the_mean_size": 10.7, "mean_absolute_difference_in_changes_between_members_as_percent_of_their_mean_size": 77.4}, "r²SCAN-D4 against ωB97M-V": {"on_each_member's_sign": {"agree": 3, "disagree": 0}, "on_each_pair's_order": {"agree": 2, "disagree": 1}, "mean_difference": 0.307, "mean_absolute_difference_as_percent_of_the_mean_size": 15.6, "mean_absolute_difference_in_changes_between_members_as_percent_of_their_mean_size": 52.8}, "B2GP-PLYP-D3(BJ) against ωB97M-V": {"on_each_member's_sign": {"agree": 3, "disagree": 0}, "on_each_pair's_order": {"agree": 2, "disagree": 0, "too_close_to_tell": 1}, "mean_difference": 0.633, "mean_absolute_difference_as_percent_of_the_mean_size": 32.3, "mean_absolute_difference_in_changes_between_members_as_percent_of_their_mean_size": 67.9}, "CCSD(T) against ωB97M-V": {"on_each_member's_sign": {"agree": 2, "disagree": 0}, "on_each_pair's_order": {"agree": 1, "disagree": 0}, "mean_difference": 0.435, "mean_absolute_difference_as_percent_of_the_mean_size": 24.1, "mean_absolute_difference_in_changes_between_members_as_percent_of_their_mean_size": 53.8}}}]}